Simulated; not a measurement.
{"formula": "SrCa2YS4", "space_group": "P2/m", "property": "optical response and colour of a metal", "method": {"name": "r²SCAN", "program": "dft", "known_error": "In our tests on 21 metals, its reflectance near 633 nm missed the measured one by 4 percentage points in the median, but by 19 to 28 in copper, TiN and AuAl₂, and in an earlier test by 38 in VN."}, "notes": ["The spectrum is that of independent particles, without local fields or spin–orbit coupling. The free electrons' damping isn't calculated, but taken as 0.1 eV. The transitions between bands are smeared by 0.1 eV, and their lifetimes, which would smooth peaks and dips, are left out.", "A reflectance is a flat surface's at normal incidence, and the colour is that of its mirror reflection in daylight. They and ε are means over polarisations. The film is free-standing and has that mean ε, and the sunlight is AM1.5G. The sphere is far smaller than the wavelength, and a value for a range is a mean over photon energy. The dip is the lowest clear local minimum from 390 to 750 nm, and its place is only rough.", "The lowest plasmon is taken as the first energy at which ε₁ rises through zero with an ε₂ under 2, or under 5 if that zero is sharp. The strongest peak of energy loss can lie far higher."], "structure": {"cell": {"a": 6.992, "b": 4.033, "c": 7.036, "beta": 109.28}, "sites": [["Sr", "1a", 0, 0, 0], ["Ca", "1e", 0.5, 0.5, 0], ["Ca", "1g", 0.5, 0, 0.5], ["Y", "1f", 0, 0.5, 0.5], ["S", "2m", 0.2486, 0, 0.7392], ["S", "2n", 0.2554, 0.5, 0.2639]], "relaxed_in": "r²SCAN", "starting_structure": "a calculated one from the Alexandria database"}, "values": {"unscreened_plasma_energy_of_free_electrons_eV": 3.44, "least_unscreened_plasma_energy_over_polarisations_eV": 3.24, "polarisation_of_plasmon_and_onset": "in the direction in which the crystal conducts best", "lowest_plasmon_eV": 1.63, "interband_onset_eV": null, "width_of_clear_window_above_plasmon_eV": 2.37, "reflectance_percent": {"450 nm": 10, "550 nm": 6, "633 nm": 3, "650 nm": 3}, "permittivity_at_633_nm": {"ε1": 1.9, "ε2": 0.58}, "dip_in_reflectance": {"wavelength_nm": 680, "reflectance_percent": 2}, "interband_ε2": {"0.5 eV": 0.1, "0.75 eV": 0.04, "1 eV": 1.3, "1.25 eV": 1.0, "1.5 eV": 0.58, "2 eV": 0.43, "3 eV": 0.21, "5 eV": 4.2}, "colour_CIELAB": {"L*": 30, "a*": -2, "b*": -15, "C*": 15}, "sunlight_absorbed_by_an_opaque_piece_percent": 67, "daylight_through_a_10_nm_film_percent": 94, "width_of_hyperbolic_range_eV": 0.0, "absorption_of_a_small_sphere_in_water_um2_per_um3": {"400 to 700 nm": 2.7, "700 to 1350 nm": 29}, "mean_interband_ε2_from_800_to_2500_nm": 0.64}, "ground_state": {"method": "r²SCAN", "program": "dft", "energy_above_hull_meV_per_atom": 40, "magnetic_order": "none"}, "notes_on_the_results": {"notes": ["The free electrons' plasma energy is 3.44 eV (3.6 along b, 3.4 at 48° from c and 3.2 at 29° from a). The plasmon is given for light polarised in the direction in which the crystal conducts best. With the transitions between bands, the lowest plasmon lies at 1.63 eV, where that polarisation's ε₁ rises through zero and ε₂, with the free electrons' part, is 0.40.", "Up to 8 eV, the mean ε₂ of the transitions between bands has local peaks of 1.5 at 1.1 eV and 7.4 at 6.9 eV. For light polarised in the direction in which the crystal conducts best, the ε₂ of the transitions between bands is already over 1 at 0.3 eV, the lowest energy that is looked at, so no onset is given. But it falls under 1 higher up. Counting only energies below 5 eV, it stays there longest from 0.34 eV, and that stretch ends at 4.00 eV. It stays under 1 from the plasmon up to 4.00 eV, which is a clear window of 2.37 eV.", "At 633 nm, depending on the polarisation, the reflectance runs from 2 to 5%, a contrast of 2 points by the unrounded values.", "Between 0.5 and 5 eV, a small sphere of it in water absorbs with its most prominent peak at 1.26 eV, where its cross-section for each volume is 90 μm² per μm³ and ε is −3.5 + 0.75i for the polarisation that absorbs most. The sphere's plasmon needs ε₁ near −3.5 and a small ε₂.", "From 1.51 eV to 1.62 eV, ε₁ is negative for one polarisation and positive for another. But to count as hyperbolic it has to be larger in size than ε₂ in both, and no such range is 0.05 eV wide. Within that stretch it comes nearest at 1.60 eV, where ε is −0.19 + 0.41i along b and 0.55 + 1.2i nearly perpendicular to the bc plane."]}, "run_times": {"this_property": ["r²SCAN single point with independent-particle optics (8 atoms, 336 k-points, 168-point k-mesh for the optics, 107 bands, k·p interpolation between the k-points): 1.8 min on 4 vCPUs (AMD EPYC)."]}}